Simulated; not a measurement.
{"formula": "MgFe3Ru3P4", "space_group": "P-6m2", "property": "altermagnetism and spin splitting", "method": {"name": "r²SCAN", "program": "dft", "known_error": "Its classing of a given order agreed with a second analysis for all 137 antiferromagnets in our tests, so it is as sure as the calculated order and structure."}, "notes": ["The remaining notes are on the crystal's structure and ground state.", "r²SCAN puts the magnetic metals Cr, Fe and Co too low in energy beside many of their compounds, so one that has been made can seem unstable, most of all where that element is among its competing phases.", "r²SCAN can give a metal moments that are too large, or that the real one lacks, and can choose the wrong order."], "structure": {"cell": {"a": 7.034, "c": 3.345}, "sites": [["Mg", "1a", 0, 0, 0], ["Fe", "3j", 0.547, 0.453, 0], ["Ru", "3k", 0.1972, 0.8028, 0.5], ["P", "1c", "1/3", "2/3", 0], ["P", "3k", 0.8192, 0.1808, 0.5]], "relaxed_in": "r²SCAN", "starting_structure": "a calculated one from the Open Quantum Materials Database"}, "values": {"is_altermagnet": false, "largest_spin_moment_within_a_sphere_μB": 2.45}, "ground_state": {"method": "r²SCAN", "program": "dft", "energy_above_hull_meV_per_atom": 17, "magnetic_order": "antiferromagnetic"}, "notes_on_the_results": {"notes": ["In the calculated order, spins are parallel out to 4.19 Å, and opposed in 2/3 of the Fe–Fe pairs at 4.51 Å and in 2/3 at 5.61 Å. The real crystal's pattern can be another.", "It isn't an altermagnet, since a translation takes one spin's atoms to the other's, which makes the two spins' bands the same at every k-point. None of the orders that were searched is one."]}}